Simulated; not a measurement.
{"formula": "AsOF", "space_group": "Pna2_1", "property": "band gap", "method": {"name": "HSE06, without phonons or spin–orbit coupling, but for the values that name the coupling", "program": "dft", "known_error": "In our tests on crystals other than halides to which it gave 4 to 6 eV, HSE06 missed 14 measured band gaps by 0.4 eV on average, nearly always too narrow, and 28 edges of absorption by as much, either way."}, "notes": ["HSE06's band edges were sought on its k-mesh, at points where the ground state's bands lie at or near their edges, and where its own levels pointed to a narrower gap. So a place that symmetry doesn't fix is usually taken from those bands, and is only rough.", "Coordinates of k are in the reciprocal axes of the conventional cell."], "structure": {"cell": {"a": 5.852, "b": 7.756, "c": 4.292}, "sites": [["As", "4a", 0.1752, 0.0692, 0], ["O", "4a", 0.0942, 0.9219, 0.2966], ["F", "4a", 0.1008, 0.2527, 0.2228]], "relaxed_in": "r²SCAN+rVV10", "starting_structure": "a calculated one from the Alexandria database"}, "values": {"band_gap_eV": 5.43, "gap_type": "indirect", "valence_top_at": "Γ", "conduction_bottom_at": "near k = (0.4, 0, 0)", "least_direct_gap_eV": 5.63, "least_direct_gap_at": "near k = (0.25, 0, 0)", "band_gap_with_spin_orbit_eV": 5.42}, "ground_state": {"method": "r²SCAN+rVV10", "program": "dft", "energy_above_hull_meV_per_atom": 18, "band_gap_eV": 4.5, "magnetic_order": "none"}, "notes_on_the_results": {"notes": ["The gap with spin–orbit coupling is HSE06's, less the 0.01 eV that the coupling takes from the gap in r²SCAN on this structure.", "The remaining notes are on the crystal's structure and ground state.", "The crystal lies 18 meV per atom above another structure of this formula, one from Alexandria in space group Cc."]}, "run_times": {"this_property": ["HSE06 single point with band energies (12 atoms, 32 k-points, bands at 2 k-points): 25 s on 16 vCPUs (AMD EPYC).", "r²SCAN single point, 2 runs (12 atoms): 7 s (48 k-points) and 14 s (200 k-points) on 4 vCPUs (AMD EPYC).", "r²SCAN single point with band energies, 2 runs (12 atoms, 48 k-points): 8 s (bands at 18 k-points) and 19 s (bands at 87 k-points) on 4 vCPUs (AMD EPYC).", "r²SCAN+SOC single point with band energies (12 atoms, 48 k-points, with a search for the band edges over many further k-points): 26 s on 16 vCPUs (AMD EPYC).", "Together these used 17 vCPU-minutes.", "Of these, the runs added for a study of the band edges with spin–orbit coupling (methods run: r²SCAN, r²SCAN+SOC) used 10 vCPU-minutes.", "A calculation may also rest on runs that weren't added for it."]}}